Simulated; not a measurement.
{"formula": "C4H5LiO2", "space_group": "C2/c", "property": "surface energy and band edges", "of": {"face": "(2 0 -1)", "termination": "H (out of H3CO), with HC at 1.04 Å, H at 1.26 Å, C at 1.35 Å, H2CO (out of H3CO) at 1.78 Å and LiC at 2.11 Å beneath it as cut"}, "method": {"name": "r²SCAN+rVV10 on a slab, with HSE06 for the band edges that are marked so", "program": "dft", "known_error": "In our tests on ten faces, ionisation energies were on average 0.4 eV off in HSE06 and 0.8 in r²SCAN, and up to 1.1 and 1.7 too low (MgO), and seven faces' affinities 0.3 and 0.4 eV off on average, and up to 0.9 and 1.2; the surface energy is untested."}, "notes": ["Layers, chains or molecules can stay where the learned potential left them, with forces under the limit, so the outer atoms' moves are unsure.", "The cut isn't flat, but goes round some atoms.", "The cut breaks 3.4 Li–O (2.03 Å) bonds per nm², for the two new faces together.", "The slab is bare and stoichiometric. A learned potential (PET-OMat) chose its cut and starting positions, from which r²SCAN+rVV10 relaxed it, with its middle held. A reconstruction may have been missed.", "The remaining notes are on the crystal's structure and ground state.", "The gap in r²SCAN+rVV10 is typically 20 to 30% too narrow, by our tests."], "values": {"surface_energy_J_per_m2": 0.18, "ionisation_energy_eV": 6.36, "electron_affinity_eV": 2.32, "ionisation_energy_hse06_eV": 6.91, "electron_affinity_hse06_eV": 1.89, "gap_at_face_eV": 4.04, "tensile_surface_stress_averaged_over_directions_N_per_m": 0.0, "outer_atoms_move_out_from_slab_middle_A": {"H": 0.2}}, "structure": {"cell": {"a": 21.005, "b": 5.039, "c": 8.522, "beta": 104.27}, "sites": [["Li", "8f", 0.2459, 0.1477, 0.1474], ["H", "8f", 0.0055, 0.2856, 0.1081], ["H", "8f", 0.0564, 0.0002, 0.1263], ["H", "8f", 0.0678, 0.2726, 0.0041], ["H", "8f", 0.1079, 0.4445, 0.7551], ["H", "8f", 0.1359, -0.0057, 0.3925], ["C", "8f", 0.0557, 0.2162, 0.1173], ["C", "8f", 0.1025, 0.3406, 0.2569], ["C", "8f", 0.1386, 0.2088, 0.3841], ["C", "8f", 0.1839, 0.3442, 0.5214], ["O", "8f", 0.1966, 0.4125, 0.0088], ["O", "8f", 0.2082, 0.2066, 0.6466]], "relaxed_in": "r²SCAN+rVV10", "starting_structure": "a measured one from the Crystallography Open Database", "slab": {"atoms": 144, "thickness_A": 22.1, "surface_cell": {"a": 5.04, "b": 12.05, "gamma": 77.9}}}, "ground_state": {"method": "r²SCAN+rVV10", "program": "dft", "energy_above_hull_meV_per_atom": 129, "magnetic_order": "none"}, "notes_on_the_results": {"notes": ["The remaining notes are on the crystal's structure and ground state.", "Its volume ends 8% smaller than in the measured structure from which it began. The calculation leaves out thermal and zero-point expansion."]}, "run_times": {"this_property": ["The learned potential PET-OMat, first guess at the structure, which DFT may not use (48 atoms): 19 s on 4 vCPUs (AMD EPYC).", "The learned potential PET-OMat, screening and relaxations of candidate slabs, 5 runs: from 16 s (at most 128 atoms) to 50 min (at most 200 atoms, 11 faces) on 16 vCPUs (AMD EPYC), summing to 84 min.", "r²SCAN+rVV10 relaxation in a fixed cell, 6 runs (cell with vacuum): from 31 s (96 atoms, 8 k-points, 6 steps) to 2.5 min (240 atoms, 4 k-points, 16 steps) on 16 vCPUs (AMD EPYC), summing to 7.1 min.", "r²SCAN+rVV10 single point, 12 runs: from 6 s (48 atoms, 40 k-points) to 65 s (240 atoms, 8 k-points, cell with vacuum) on 16 vCPUs (AMD EPYC), summing to 3.9 min.", "r²SCAN+rVV10 single point with band energies, 5 runs: from 6 s (48 atoms, 15 k-points, bands at 1 k-point) to 2.2 min (240 atoms, 8 k-points, bands at 22 k-points, cell with vacuum) on 16 vCPUs (AMD EPYC), summing to 4.1 min.", "HSE06 single point with band energies (48 atoms, 15 k-points, bands at 4 k-points): 28 s on 16 vCPUs (AMD EPYC).", "HSE06 single point, 3 runs (cell with vacuum): from 31 s (96 atoms, 3 k-points) to 92 s (144 atoms, 3 k-points) on 16 vCPUs (AMD EPYC), summing to 2.9 min.", "Together these used 27 vCPU-hours.", "These runs were for 3 cuts of its faces together."]}}